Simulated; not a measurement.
{"formula": "Ba4SeS3", "space_group": "P2/m", "property": "phonon spectrum", "method": {"name": "harmonic phonons by finite displacements in r²SCAN+rVV10", "program": "The DFT code for the forces and phonopy 4.13 for the interpolation, with our own scripts for the force constants and sums", "known_error": "In our tests of r²SCAN on insulators without moments, the highest optical frequency at Γ, without any longitudinal shift, was typically 1.3% from the measured one (91 crystals) and the entropy at 298 K 1.2% (62), with nine in ten within about 6 and 4%, but one soft polar mode was 30% too low."}, "notes": ["The force constants are from frozen waves at 8 distinct wavevectors, on a superlattice that is at least 8 Å across.", "The LO–TO splitting is from Born charges and ε∞ found by perturbation theory with r²SCAN.", "The optical frequencies at Γ are without the shift of the longitudinal modes.", "On a superlattice under 10 Å across the displacements may be off by 5% or more, since it has few of the long waves on which they rest.", "The sums over the modes are given whether or not the crystal survives to each temperature, and leave out anharmonicity and thermal expansion.", "An instability between the calculated wavevectors could be missed, as could a weak one to a uniform strain.", "The Debye temperature is that of a Debye spectrum with the same mean frequency, and can lie far from the usual one, which rests on the sound waves.", "The dispersion's lines are in the reciprocal axes of the conventional cell, and run from Γ up to the wave that doubles the primitive cell. A point with * is interpolated, which is least sure for the lowest branches, and can make a real mode imaginary. At ζ = 0 the longitudinal modes have their shift for that direction. On a superlattice under 10 Å across, a low mode with * can be off by half or more, as one was in our test of HfVGe.", "Wavevectors q are in the reciprocal axes of the conventional cell.", "The remaining notes are on the crystal's structure and ground state.", "The gap in r²SCAN+rVV10 is typically 20 to 30% too narrow, by our tests."], "caution": "The crystal's structure or ground state is in some doubt; see the notes after the results.", "values": {"has_imaginary_modes": false, "highest_frequency_cm-1": 262, "optical_frequencies_at_gamma_cm-1": [54, 73, 77, 78, 84, 86, 91, 111, 116, 128, 130, 140, 146, 152, 158, 159, 165, 166, 195, 215, 242], "highest_longitudinal_frequency_at_gamma_cm-1": 262, "frequencies_at_zone_boundary_cm-1": {"q = (1/2, 0, 0)": [36, 38, 45, 48, 77, 79, 82, 84, 87, 92, 112, 113, 115, 128, 130, 148, 152, 161, 162, 164, 199, 217, 235, 242], "q = (0, 0, 1/2)": [47, 47, 50, 50, 67, 72, 72, 77, 90, 95, 112, 116, 119, 128, 154, 154, 156, 156, 160, 176, 194, 205, 235, 261], "q = (1/2, 1/2, 0)": [51, 56, 73, 75, 77, 79, 87, 88, 90, 95, 122, 125, 127, 129, 129, 151, 151, 164, 168, 170, 194, 198, 215, 226], "q = (1/2, 0, 1/2)": [55, 60, 61, 62, 63, 64, 65, 65, 97, 101, 104, 106, 119, 139, 151, 156, 156, 160, 170, 174, 203, 222, 227, 230], "q = (1/2, 1/2, 1/2)": [62, 70, 70, 72, 73, 73, 77, 79, 109, 114, 115, 118, 126, 129, 143, 150, 165, 166, 191, 192, 193, 193, 200, 212], "q = (0, 1/2, 0)": [67, 72, 73, 80, 84, 85, 87, 91, 92, 96, 110, 114, 125, 126, 131, 155, 162, 164, 170, 177, 196, 199, 214, 221], "q = (0, 1/2, 1/2)": [68, 69, 73, 74, 79, 82, 90, 90, 98, 107, 108, 108, 129, 131, 141, 154, 158, 175, 188, 191, 193, 201, 204, 204]}, "dispersion_cm-1": {"(ζ, 0, 0)": {"ζ = 0": [0, 0, 0, 54, 73, 77, 78, 84, 86, 91, 111, 117, 128, 130, 140, 146, 153, 159, 162, 166, 190, 211, 242, 244], "ζ = 1/8*": [10, 13, 20, 53, 69, 78, 80, 84, 87, 92, 111, 117, 125, 130, 138, 146, 153, 159, 163, 165, 191, 212, 241, 244], "ζ = 1/4*": [20, 25, 41, 49, 64, 78, 83, 84, 92, 94, 111, 112, 123, 130, 133, 147, 153, 159, 164, 164, 194, 214, 239, 243], "ζ = 3/8*": [29, 36, 44, 56, 61, 79, 84, 85, 92, 96, 104, 112, 122, 128, 130, 148, 153, 160, 163, 164, 198, 216, 236, 242], "ζ = 1/2": [36, 38, 45, 48, 77, 79, 82, 84, 87, 92, 112, 113, 115, 128, 130, 148, 152, 161, 162, 164, 199, 217, 235, 242]}, "(0, ζ, 0)": {"ζ = 0": [0, 0, 0, 54, 73, 77, 78, 84, 86, 91, 113, 116, 128, 130, 140, 147, 153, 158, 159, 165, 195, 215, 240, 242], "ζ = 1/8*": [21, 22, 37, 67, 74, 76, 80, 82, 85, 95, 116, 117, 125, 129, 136, 150, 154, 158, 163, 164, 195, 211, 238, 238], "ζ = 1/4*": [41, 43, 68, 74, 76, 78, 84, 86, 92, 99, 116, 120, 121, 127, 128, 156, 158, 159, 163, 174, 192, 201, 230, 232], "ζ = 3/8*": [57, 63, 76, 76, 76, 84, 88, 97, 97, 99, 104, 116, 124, 125, 129, 156, 160, 163, 167, 182, 189, 197, 222, 223], "ζ = 1/2": [67, 72, 73, 80, 84, 85, 87, 91, 92, 96, 110, 114, 125, 126, 131, 155, 162, 164, 170, 177, 196, 199, 214, 221]}, "(0, 0, ζ)": {"ζ = 0": [0, 0, 0, 54, 73, 77, 78, 84, 86, 92, 111, 116, 128, 135, 140, 146, 156, 159, 164, 166, 194, 208, 237, 262], "ζ = 1/8*": [13, 13, 25, 55, 73, 74, 76, 83, 83, 95, 113, 118, 127, 134, 140, 147, 156, 159, 165, 165, 194, 208, 237, 262], "ζ = 1/4*": [25, 25, 49, 58, 68, 70, 74, 79, 79, 102, 116, 121, 125, 126, 145, 149, 156, 159, 163, 169, 194, 207, 236, 261], "ζ = 3/8*": [37, 37, 58, 59, 65, 72, 73, 75, 78, 107, 112, 118, 120, 127, 151, 152, 155, 158, 161, 174, 195, 206, 236, 261], "ζ = 1/2": [47, 47, 50, 50, 67, 72, 72, 77, 90, 95, 112, 116, 119, 128, 154, 154, 156, 156, 160, 176, 194, 205, 235, 261]}}, "density_of_states": {"bin_width_cm-1": 20, "percent_of_modes": [0, 2, 6, 19, 12, 11, 11, 9, 12, 7, 6, 5, 1, 0]}, "mean_frequency_cm-1": 126, "mean_frequency_by_element_cm-1": {"Ba": 91, "Se": 117, "S": 177}, "debye_temperature_of_the_mean_frequency_K": 242, "widest_gap_cm-1": 0, "zero_point_energy_meV_per_atom": 23.5, "vibrational_free_energy_meV_per_atom": {"50 K": 23, "100 K": 17, "200 K": -8, "298 K": -45, "600 K": -200, "1000 K": -467}, "vibrational_entropy_J_per_K_mol_atoms": {"50 K": 5.8, "100 K": 16.1, "200 K": 30.8, "298 K": 40.3, "600 K": 57.4, "1000 K": 70.0}, "isochoric_heat_capacity_J_per_K_mol_atoms": {"50 K": 10.6, "100 K": 18.8, "200 K": 23.1, "298 K": 24.1, "600 K": 24.7, "1000 K": 24.9}, "isochoric_specific_heat_at_298_K_J_per_g_K": 0.266, "mean_on_site_force_constant_N_per_m": {"Ba": 75, "Se": 70, "S": 62}, "rms_displacement_along_one_axis_at_298_K_Å": {"Ba": 0.1, "Se": 0.106, "S": 0.109}, "rms_displacement_along_one_axis_at_0_K_Å": {"Ba": 0.039, "Se": 0.046, "S": 0.057}, "rms_displacement_by_axis_at_298_K_Å": {"Ba": {"a": 0.101, "b": 0.1, "c": 0.099}, "Se": {"a": 0.11, "b": 0.112, "c": 0.094}, "S": {"a": 0.114, "b": 0.114, "c": 0.098}}}, "structure": {"cell": {"a": 7.65, "b": 4.412, "c": 7.815, "beta": 90.03}, "sites": [["Ba", "2m", 0.3375, 0, 0.2501], ["Ba", "2n", 0.1704, 0.5, 0.7427], ["Se", "1a", 0, 0, 0], ["S", "1c", 0, 0, 0.5], ["S", "1e", 0.5, 0.5, 0], ["S", "1h", 0.5, 0.5, 0.5]], "relaxed_in": "r²SCAN+rVV10", "starting_structure": "a calculated one from the Open Quantum Materials Database"}, "ground_state": {"method": "r²SCAN+rVV10", "program": "dft", "energy_above_hull_meV_per_atom": 71, "magnetic_order": "none"}, "notes_on_the_results": {"notes": ["The zone's boundary is listed only where a wave doubles the cell. The softest mode there has 68% of its kinetic energy on Ba and 24% on Se, and moves the atoms mostly along b. Se moves furthest.", "The spectrum has no gap wider than 6 cm⁻¹.", "The remaining notes are on the crystal's structure and ground state.", "Another structure of this formula, one from Alexandria in space group Cmmm, lies 66 meV per atom below the crystal."]}, "run_times": {"this_property": ["r²SCAN+rVV10 single point, 25 runs (8 atoms, 96 k-points): 16 to 68 s each on 4 vCPUs (Intel Xeon), summing to 14 min.", "r²SCAN+rVV10 single point, 52 runs (16 atoms, 48 k-points): 7 to 40 s each on 16 vCPUs, summing to 17 min.", "r²SCAN DFPT permittivity and Born charges with their ground state (8 atoms, 54 k-points, further k-points of its own for the field's response): 40 s on 16 vCPUs (Intel Xeon).", "phonopy, phonon spectrum and thermal properties from given force constants (8 atoms): 2 s on 4 vCPUs (AMD EPYC).", "phonopy, phonon density of states from given force constants (8 atoms): 1 s on 4 vCPUs (Intel Xeon).", "phonopy, phonon dispersion from given force constants (8 atoms): 1 s on 4 vCPUs (Intel Xeon).", "Together these used 5.7 vCPU-hours."]}}